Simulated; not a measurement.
{"formula": "TiCoPtCu", "space_group": "Pmmm", "property": "magnetocrystalline anisotropy and orbital moments", "method": {"name": "r²SCAN with spin–orbit coupling, in the projected form, by second variation, summed by tetrahedra", "program": "dft", "known_error": "On 20 ferromagnetic metals in our tests, given their measured structures and orders, it had the measured easy direction for 16 and the anisotropy constant within a factor of two for 10, but another order can reverse its sign. r²SCAN has no unique form for spins that can tilt. On 60 random magnets with small cells, in the DFT code but with smearing, older PAW data and coarser k-meshes, the spin–orbit part in its multicollinear form, which we trust less, differed from the projected form's by a median of 21%, and had the other sign for 6. In the projected form, second variation came within 10% of self-consistent runs for 56 of the 58 of those that had both."}, "notes": ["With so heavy an element, second variation can be a third off a self-consistent result.", "The anisotropy is for 0 K, and includes the dipolar energy. We haven't tested the orbital moments against measurements.", "The remaining notes are on the crystal's structure and ground state.", "r²SCAN puts the magnetic metals Cr, Fe and Co too low in energy beside many of their compounds, so one that has been made can seem unstable, most of all where that element is among its competing phases.", "r²SCAN can give a metal moments that are too large, or that the real one lacks, and can choose the wrong order."], "values": {"anisotropy_constant_MJ_per_m3": 0.53, "anisotropy_energy_meV_per_magnetic_atom": 0.17, "easy_axis": "c", "direction_is_clear_of_the_k_point_error": true, "orbital_moments_μB": {"spins along c": {"Ti": -0.013, "Co": 0.04}, "spins along b": {"Ti": 0.009, "Co": 0.051}}}, "structure": {"cell": {"a": 3.525, "b": 3.769, "c": 3.915}, "sites": [["Ti", "1a", 0, 0, 0], ["Co", "1f", 0.5, 0.5, 0], ["Pt", "1d", 0.5, 0, 0.5], ["Cu", "1g", 0, 0.5, 0.5]], "relaxed_in": "r²SCAN", "starting_structure": "a calculated one from the Alexandria database"}, "ground_state": {"method": "r²SCAN", "program": "dft", "energy_above_hull_meV_per_atom": 75, "magnetic_order": "antiferromagnetic"}, "notes_on_the_results": {"notes": ["In the calculated order, spins are parallel out to 3.77 Å, and opposed in all of the Co–Co pairs at 3.92 Å and in none at 5.16 Å. The real crystal's pattern can be another.", "Spin–orbit coupling is added to the collinear state by second variation. In r²SCAN the spin moments within atomic spheres are Ti ±0.21, Co ±1.12 μB.", "The easiest direction is c. Spins along b cost 0.173 meV per magnetic atom more, and along a, the hardest, 0.174. The barrier between the first two is K = 0.53 MJ/m³, to within about 0.08 from the k-points and how they are summed.", "In meV per magnetic atom, the energy along b less that along c is made of +0.223 from spin–orbit coupling in second variation with smearing, −0.049 from removing the smearing and −0.001 from the dipolar fields between the atoms (without a sample's shape). Half the change in each element's spin–orbit energy is Ti +0.014, Co +0.173, Pt +0.010, Cu +0.019. That splits what two elements cause together equally between them, and would add up to the first part if second order were exact.", "Orbital moments are means over a site's atoms, projected on orthogonalised (Löwdin) atomic orbitals, in second variation, and positive where parallel to the atom's spin.", "The dipolar part is summed over the spin density of the run without spin–orbit coupling. It leaves out each atom's field on itself, taking an atom to be all the points that lie nearest to it.", "In its projected form, r²SCAN sees the spin density only along the direction that is being tested, so a tilt of the spins away from that direction has no exchange field.", "The finest k-mesh has 3,920 points. The directions' energies are summed on it by tetrahedra, which have no smearing but converge more slowly with the k-mesh. The density, the spin and orbital moments and the elements' shares have a Gaussian smearing of 0.1 eV. The PAW data and the cutoff, of 627 eV, are the defaults of the DFT code."]}, "run_times": {"this_property": ["r²SCAN single point (8 atoms, 490 k-points, spin-polarised): 57 s on 4 vCPUs (Intel Xeon).", "NumPy and SciPy, dipolar sum over the spin density: 4 s on 4 vCPUs (Intel Xeon).", "r²SCAN single point with force-theorem magnetic anisotropy, continued from the converged state (8 atoms, 490 k-points, 3,920-point k-mesh for the non-self-consistent bands, spin-polarised): 6.6 min on 4 vCPUs (Intel Xeon).", "Together these used 30 vCPU-minutes."]}}